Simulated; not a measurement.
{"formula": "RbMgBO3", "space_group": "P2_13", "property": "refractive index and optical absorption", "method": {"name": "r²SCAN by independent particles, moved to HSE06's gap, without excitons, local fields, phonons or spin–orbit coupling", "program": "dft", "known_error": "In our tests on 54 crystals with direct gaps over 1.2 eV, it missed the refractive index measured below the gap by 3% on average, while Abbe numbers were about a quarter too high, and absorption near the edge was often only half the measured."}, "notes": ["The onsets share the error of HSE06's gap. In our tests on 19 crystals other than halides to which it gave over 6 eV, HSE06 missed the measured gap, mostly an edge of absorption, by 0.65 eV on average, and was usually too narrow.", "Coordinates of k are in the reciprocal axes of the conventional cell.", "The remaining notes are on the crystal's structure and ground state.", "The gap in r²SCAN is typically 20 to 30% too narrow, by our tests."], "structure": {"cell": {"a": 6.936}, "sites": [["Rb", "4a", 0.1079, 0.1079, 0.1079], ["Mg", "4a", 0.39, 0.39, 0.39], ["B", "4a", 0.8531, 0.8531, 0.8531], ["O", "12b", 0.0002, 0.347, 0.7797]], "relaxed_in": "r²SCAN", "starting_structure": "a calculated one from the Materials Project"}, "values": {"refractive_index_at_long_wavelengths": 1.57, "electronic_permittivity": 2.47, "refractive_index_at_589_nm": 1.58, "abbe_number": 72, "onset_of_direct_absorption_at_1_per_μm_eV": 6.94, "onset_above_band_gap_eV": 0.75, "onset_of_direct_absorption_at_10_per_μm_eV": 7.71, "direct_absorption_at_589_nm_per_μm": 0, "efficiency_of_an_ideal_solar_cell_0.5_μm_thick_by_direct_absorption_percent": 0.0}, "ground_state": {"method": "r²SCAN", "program": "dft", "energy_above_hull_meV_per_atom": 0, "magnetic_order": "none"}, "notes_on_the_results": {"notes": ["Every transition is moved up by 1.07 eV, which makes the least direct gap 6.34 eV, as in HSE06. The band gap in HSE06 is 6.19 eV, and without phonons nothing is absorbed between the two.", "The transition across r²SCAN's least direct gap, at a point near k = (0.03, 0.03, 0.03), is forbidden or nearly so: its Kane energy 2|p|²/m is under 0.01 eV. The first transition at that point whose mean Kane energy is 1 eV or more lies 0.83 eV higher.", "Direct absorption that is under 1 per μm, but can still matter in a thick piece, begins at the least direct gap of 6.34 eV.", "Up to 13 eV, the mean ε₂, smoothed, has peaks of 1.2 at 8.6 eV, 3.2 at 11.1 eV and 2.6 at 12.7 eV."]}, "run_times": {"this_property": ["HSE06 single point with band energies (24 atoms, 3×3×3 k-mesh, bands at 5 k-points): 47 s on 16 vCPUs (AMD EPYC).", "r²SCAN single point with independent-particle optics, 2 runs (24 atoms, 54 k-points): 23 s (1 k-point for the optics, 46 empty bands) and 4.5 min (72 empty bands) on 4 vCPUs (AMD EPYC).", "Together these used 32 vCPU-minutes."]}}